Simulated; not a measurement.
{"formula": "Y2MnPdC", "space_group": "P4/mmm", "property": "optical response and colour of a metal", "method": {"name": "r²SCAN", "program": "dft", "known_error": "In our tests on 21 metals, its reflectance near 633 nm missed the measured one by 4 percentage points in the median, but by 19 to 28 in copper, TiN and AuAl₂, and in an earlier test by 38 in VN."}, "notes": ["The spectrum is that of independent particles, without local fields or spin–orbit coupling. The free electrons' damping isn't calculated, but taken as 0.1 eV. The transitions between bands are smeared by 0.1 eV, and their lifetimes, which would smooth peaks and dips, are left out.", "A reflectance is a flat surface's at normal incidence, and the colour is that of its mirror reflection in daylight. They and ε are means over polarisations. The film is free-standing and has that mean ε, and the sunlight is AM1.5G. The sphere is far smaller than the wavelength, and a value for a range is a mean over photon energy.", "These are the figures of the magnetic order that is given, and can change much with that order. The plasma energy and colour can be far off if the moments are false.", "The lowest plasmon is taken as the first energy at which ε₁ rises through zero with an ε₂ under 2, or under 5 if that zero is sharp. The strongest peak of energy loss can lie far higher.", "The remaining notes are on the crystal's structure and ground state.", "r²SCAN can give a metal moments that are too large, or that the real one lacks, and can choose the wrong order."], "values": {"unscreened_plasma_energy_of_free_electrons_eV": 3.22, "least_unscreened_plasma_energy_over_polarisations_eV": 2.76, "polarisation_of_plasmon_and_onset": "along c", "lowest_plasmon_eV": 7.0, "interband_onset_eV": null, "reflectance_percent": {"450 nm": 40, "550 nm": 40, "633 nm": 50, "650 nm": 51}, "permittivity_at_633_nm": {"ε1": -1.0, "ε2": 12}, "interband_ε2": {"0.5 eV": 36, "0.75 eV": 29, "1 eV": 22, "1.25 eV": 26, "1.5 eV": 17, "2 eV": 11, "3 eV": 9.9, "5 eV": 5.7}, "plasmonic_quality_−ε1/ε2_at_633_nm": 0.09, "colour_CIELAB": {"L*": 71, "a*": 6, "b*": 3, "C*": 7}, "sunlight_absorbed_by_an_opaque_piece_percent": 49, "daylight_through_a_10_nm_film_percent": 40, "width_of_hyperbolic_range_eV": 0.0, "absorption_of_a_small_sphere_in_water_um2_per_um3": {"400 to 700 nm": 21, "700 to 1350 nm": 6.8}, "mean_interband_ε2_from_800_to_2500_nm": 26}, "structure": {"cell": {"a": 4.923, "c": 3.861}, "sites": [["Y", "2e", 0, 0.5, 0.5], ["Mn", "1a", 0, 0, 0], ["Pd", "1c", 0.5, 0.5, 0], ["C", "1b", 0, 0, 0.5]], "relaxed_in": "r²SCAN", "starting_structure": "a calculated one from the Alexandria database"}, "ground_state": {"method": "r²SCAN", "program": "dft", "energy_above_hull_meV_per_atom": 24, "magnetic_order": "antiferromagnetic"}, "notes_on_the_results": {"notes": ["The free electrons' plasma energy is 3.22 eV (2.8 across c and 4.0 along c). The plasmon is given for light polarised along c, where the crystal conducts best. That polarisation's ε₁ first rises through zero at 0.98 eV, but with an ε₂ of 16 that is too damped to count as a plasmon. The lowest zero that is sharp, or has little loss, is the plasmon at 7.00 eV. By axis, the lowest plasmons are: none under 8 eV (a zero at 0.65 eV is too damped) across c and 7.00 eV (a zero at 0.98 eV is too damped) along c.", "For light polarised along c, the ε₂ of the transitions between bands is already over 1 at 0.3 eV, the lowest energy that is looked at, so no onset is given. A clear window, in which it stays under 1 just above the plasmon, is looked for only where the plasmon lies under 5 eV.", "At 633 nm, by axis, ε is −3.9 + 9.8i across c and 4.6 + 15i along c. Depending on the polarisation, it reflects 52% across c and 45% along c, a contrast of 7 points.", "Between 0.5 and 5 eV, a small sphere of it in water absorbs with its most prominent peak at 4.07 eV, where its cross-section for each volume is 52 μm² per μm³ and ε is −2.3 + 6.0i for the polarisation that absorbs most. By 5 eV that cross-section has risen further, to 67. The sphere's plasmon needs ε₁ near −3.5 and a small ε₂.", "From 4.62 eV to 6.23 eV, ε₁ is negative for one polarisation and positive for another, and that is the widest of several such stretches. But to count as hyperbolic it has to be larger in size than ε₂ in both, and no such range is 0.05 eV wide. Within that stretch it comes nearest at 5.80 eV, where ε is 0.71 + 5.2i across c and −1.1 + 6.3i along c."]}, "run_times": {"this_property": ["r²SCAN single point with independent-particle optics (10 atoms, 490 k-points, 245-point k-mesh for the optics, 156 bands, k·p interpolation between the k-points, spin-polarised): 47 s on 16 vCPUs (AMD EPYC)."]}}